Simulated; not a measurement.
{"formula": "ZnBeTe2", "space_group": "Pmn2_1", "property": "point defect", "of": {"defect": "Te on Zn's site"}, "method": {"name": "r²SCAN+rVV10 supercell at one k-point, searched from several starting structures in PBEsol, corrected for its size, and set against HSE06's band edges", "program": "VASP 6.6.1, with our DFT code for the band edges and the permittivity, and pydefect 0.10.1 for the correction"}, "notes": ["Charges from +4 to −2 were calculated, in a supercell of 48 atoms whose images lie 9.9 Å apart. There, at one mean-value k-point, away from Γ, VASP relaxed 28 defect structures with PBEsol, and then, with r²SCAN+rVV10, the best at each charge that the defect held. A relaxation stops, often at its first step in the second functional, once it is predicted to gain under 4 meV more in the first or 8 meV in the second, and that gain is counted. One that runs out of steps may have up to 50 meV left. The size correction (after Kumagai and Oba) uses a static permittivity of 9.0 to 9.3 by axis.", "The remaining notes are on the crystal's structure and ground state.", "The gap in r²SCAN+rVV10 is typically 20 to 30% too narrow, by our tests.", "With spin–orbit coupling a gap in r²SCAN+rVV10 is usually too narrow, so it needn't be nearer the real one than the gap without."], "caution": "Some of these results are doubtful; see the notes after them.", "values": {"host_band_gap_eV": 2.57, "stable_charges": [2, 1, 0, -1, -2], "transition_levels": [{"charges": "+2/+1", "above_valence_band_eV": 0.06, "below_conduction_band_eV": 2.51}, {"charges": "+1/0", "above_valence_band_eV": 0.42, "below_conduction_band_eV": 2.15}, {"charges": "0/-1", "above_valence_band_eV": 1.32, "below_conduction_band_eV": 1.25}, {"charges": "-1/-2", "above_valence_band_eV": 1.41, "below_conduction_band_eV": 1.16}], "formation_energy_with_fermi_level_at_valence_band_top_eV": {"+2": 1.62, "+1": 1.68, "0": 2.1, "-1": 3.42, "-2": 4.83}, "formation_energy_with_fermi_level_in_mid_gap_eV": 2.1, "growth_for_these_energies": {"favours_the_defect": "most", "chemical_potentials_from_elements_at_0_K_eV": {"Te": 0.0, "Zn": -1.07}, "in_equilibrium_with": ["the phases into which the crystal would decompose, in its place", "elemental Te", "solid ZnTe from the Materials Project"]}, "opposite_growth": {"chemical_potentials_from_elements_at_0_K_eV": {"Te": -0.92, "Zn": -0.15}, "in_equilibrium_with": ["the phases into which the crystal would decompose, in its place", "elemental Be", "solid BeTe from the Materials Project", "solid ZnTe from the Materials Project"], "adds_to_formation_energy_eV": 1.84}, "unpaired_electrons": {"+2": 0, "+1": 1, "0": 0, "-1": 1, "-2": 0}, "capture_of_a_carrier": {"charge_before": -1, "captures": "hole", "zero_phonon_line_eV": 1.32, "relaxation_energy_eV": 0.72, "mean_phonon_energy_meV": 14, "huang_rhys_factor": 52.0, "classical_barrier_to_nonradiative_capture_eV": 0.13, "emission_peak_if_radiative_eV": 0.6, "emission_width_at_300_K_eV": 0.46}}, "structure": {"cell": {"a": 4.121, "b": 7.19, "c": 6.796}, "sites": [["Zn", "2a", 0, 0.0901, 0], ["Be", "2a", 0, 0.4222, 0.4972], ["Te", "2a", 0, 0.1013, 0.3837], ["Te", "2a", 0, 0.4316, 0.8623]], "relaxed_in": "r²SCAN+rVV10", "starting_structure": "a calculated one from the Alexandria database"}, "ground_state": {"method": "r²SCAN+rVV10", "program": "our DFT code", "energy_above_hull_meV_per_atom": 24, "magnetic_order": "none"}, "notes_on_the_results": {"notes": ["Aligned by the mean electrostatic potential, HSE06's valence-band top lies 0.27 eV below r²SCAN+rVV10's, and its conduction-band bottom 0.21 eV above r²SCAN+rVV10's, whose gap is 2.10 eV with the supercell's settings. These values leave out spin–orbit coupling, which narrows the ground state's gap by 0.25 eV. Unless it is said below, a deep level stays put while those edges move, so its depth changes by that edge's shift.", "At a charge of +2, it has 4 Te at 2.90 to 3.01 Å, where Zn had 4 Te at 2.60 to 2.63 Å. At a charge of +1, with one unpaired electron and 80% of the atoms' spin on two Te, it has 4 Te at 2.86 to 3.23 Å, where Zn had 4 Te at 2.60 to 2.63 Å, and lies 0.6 Å off the site. At a charge of 0, it has 3 Te at 2.83 to 2.92 Å and 1 Be at 3.36 Å, where Zn had 4 Te at 2.60 to 2.63 Å (of which 1 Te is now 3.49 Å away), and lies 1.0 Å off the site. At a charge of −1, with one unpaired electron and 71% of the atoms' spin on two Te, it has 1 Be at 2.62 Å and 2 Te at 2.77 to 2.94 Å, where Zn had 4 Te at 2.60 to 2.63 Å (of which 2 Te are now 3.22 to 3.55 Å away), and lies 1.3 Å off the site, and one Te atom has moved 0.9 Å away from the defect's site. At a charge of −2, it has 1 Be at 2.47 Å and 2 Te at 2.74 to 2.96 Å, where Zn had 4 Te at 2.60 to 2.63 Å (of which 2 Te are now 3.60 to 3.69 Å away), and lies 1.6 Å off the site, and one Te atom has moved 1.0 Å away from the defect's site.", "These energies put the crystal 24 meV per atom above its competing phases of other formulas, which is within the functional's error, so it is taken as level with them, which narrows the chemical potentials' range or fixes them.", "At a charge of −1 the defect can capture a hole from the valence-band top, which frees 1.32 eV. The atoms then move, by 9.4 amu^½ Å in mass-weighted distance, and give 0.72 eV to phonons, so the emission peaks at 0.60 eV. Of that relaxation, 0.04 eV is the correction for the cell's size, mostly for the ions' polarisation beyond it. The motion and its forces are only those within the cell. By the forces that set off that motion, the phonons' mean energy is 14 meV, and so the Huang–Rhys factor is 52. That makes the band 0.24 eV wide at half its height in the cold, and 0.46 eV at 300 K. The two states' parabolas cross 0.13 eV up, which is the classical barrier to capture without light. Any error in HSE06's gap passes into these energies. Stiff modes rule the phonons' mean energy, so the Huang–Rhys factor is a lower bound. In our tests in GaN, this method's emission peaks were 0.15 to 0.9 eV too low.", "That near the valence-band top, and at so high a charge, (+2/+1) may not lie in the gap at all, given the error of the correction for the cell's size.", "With the Fermi level less than 0.16 eV below the conduction-band bottom its energy is below zero, so it would form until it had pushed the Fermi level back.", "The level (+2/+1) lies inside r²SCAN's own valence band, and would leave the gap if it moved with that edge to HSE06's. The charge −1 is stable by only 0.04 eV, which is within this method's error, so it may not be stable at all. Only the nearest neighbours are listed, so longer bonds may be left out. HSE06 often makes so wide a gap too narrow, by a few tenths of an eV or, in the widest, by over 2 eV, so levels may lie further from one edge or both than is given, and one just inside the true gap may be missed. The edges' error also passes into the formation energies of charged states, and of those with a shallow or localised carrier."], "on_the_method": {"known_error": "This sort of defect wasn't checked systematically, but donors' levels deeper than 0.1 eV were 0.4 eV from measured ones on average, and anion vacancies' 0.6 eV; formation energies were 0.5 eV off for Schottky and Frenkel pairs, nearly all in halides, and a like calculation of neutral oxygen vacancies was 0.8 eV off."}}, "run_times": {"this_property": ["Our DFT code, r²SCAN single point, 2 runs (8 atoms): 4 s (54 k-points) and 10 s (180 k-points) on 4 vCPUs (AMD EPYC).", "Our DFT code, r²SCAN single point with band energies, 4 runs (8 atoms, 54 k-points): from 6 s (bands at 7 k-points) to 14 s (bands at 78 k-points) on 4 vCPUs (AMD EPYC), summing to 34 s.", "Our DFT code, HSE06 single point with band energies (8 atoms, 54 k-points, bands at 3 k-points): 48 s on 16 vCPUs (AMD EPYC).", "Our DFT code, r²SCAN single point with band energies (8 atoms, 108 k-points, bands at 4 k-points): 16 s on 4 vCPUs (AMD EPYC).", "Our DFT code, r²SCAN DFPT Γ-point phonons, permittivity and Born charges with their ground state (8 atoms, 72 k-points, further k-points of its own for the field's response): 38 s on 16 vCPUs (AMD EPYC).", "pydefect, finite-size charge corrections, 27 runs: 2 to 3 s each on 4 vCPUs, summing to 56 s.", "Its runs, timed or not, include those on the perfect crystal, and any on an element, but not those behind its hull of competing phases."]}}